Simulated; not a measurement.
{"title": "SiH₃Cl(g) → SiH₂Cl* + H*, at the two atoms of one dimer (bare Ge and bare Ge) on otherwise Cl-covered Ge(001)-2×1", "sort": "dissociative adsorption", "process": "epitaxy on Ge from the vapour, or its doping, pretreatment or contamination", "equation": "SiH₃Cl(g) → SiH₂Cl* + H*", "surface": "Cl-covered Ge(001)-2×1: rows of dimers, eight to a cell. Each dangling bond bears Cl, except at the reacting site. The site is the two atoms of one dimer (Ge and Ge), which are bare. What it costs to uncover a site isn't counted. In the equation, * marks a group on the surface.", "molecules": ["chlorosilane"], "series": [{"series": "dissociative adsorption, as the cover of the other sites changes (reaction: SiH₃Cl(g) → SiH₂Cl* + H*; crystal: Ge; face: (001)-2×1; at the two atoms of one dimer (bare Ge and bare Ge))", "what_changes": "the cover of the other sites", "here": "Cl"}, {"series": "dissociative adsorption, as the crystal changes (reaction: SiH₃Cl(g) → SiH₂Cl* + H*; face: (001)-2×1; cover of the other sites: Cl; site: the two atoms of one dimer)", "what_changes": "the crystal", "here": "Ge, at the two atoms of one dimer (bare Ge and bare Ge)"}, {"series": "dissociative adsorption, as the reaction changes (crystal: Ge; face: (001)-2×1; cover of the other sites: Cl; at the two atoms of one dimer (bare Ge and bare Ge))", "what_changes": "the reaction", "here": "SiH₃Cl(g) → SiH₂Cl* + H*"}], "method": {"slab": "The slab has 7 atomic layers, and was built at the bulk's r²SCAN+rVV10 lattice constants. Its lowest two layers are held, as is the underside's ending of H. The top's reconstruction and cover were chosen, and weren't tested against others. For this record DFT relaxed all but the 64 held atoms of the slab's 158 (Ge₁₁₂H₃₂Cl₁₄), in a periodic cell of 16.00 by 16.00 Å at 90° (2.56 nm²) that is 27.5 Å high.", "dft": "Plane-wave PAW DFT in our DFT code, with a cutoff of 510 eV (around which the plane waves fade out), the single k-point (0.25, 0.25), Gaussian smearing of 0.02 eV and a dipole correction. Each gas is one molecule in a box, at the same cutoff. Structures were converged on r²SCAN+rVV10's own forces, to 0.03 eV/Å unless a doubt says otherwise, by our optimiser, in which a learned potential only chooses the next point. Each energy is then a single point with a search for lower electronic states, magnetic ones included. The values in HSE06-D3(BJ), rev-vdW-DF2 and RPBE are such single points on r²SCAN+rVV10's structures, and not those methods' own minima or saddles. RPBE has no dispersion term, so can put a state that dispersion binds, as it does a large adsorbed molecule, far too high.", "search": "Paths were searched with the potential PET-MAD (PET-MAD-S 1.6, learned from r²SCAN without spin), with D3(BJ) added. From 2 choices of reacting atoms it relaxed 105 poses with the bonds half made, tried to climb from 16 of them to saddles, and drove the bonds from 10 other starts, and found 4 paths, repeats included. 3 of the lowest paths were then tried in DFT. The record gives one that runs downhill from the gas if there is one, and otherwise the lowest, preferring those without side reactions. Each saddle has a negative curvature in DFT, and was followed down on both sides. A lower path, or another reaction altogether, may exist. Any barrier between the gas and the path's start wasn't searched for in DFT.", "clusters": "A value “on a cluster” is the slab's in HSE06-D3(BJ), plus the named method's less HSE06-D3(BJ)'s on H15ClGe9Si, which is cut from each structure around the reacting atoms, with H on its 12 cut bonds. A gas is its own cluster. Those runs are our DFT code's, all-electron and scalar-relativistic, with the functionals in x2c-TZVPPall with added diffuse functions, and with no counterpoise correction. Whatever the cluster leaves out, such as most of a molecule's binding by dispersion, stays the hybrid's. As a test of the cut, the change from r²SCAN+rVV10 to HSE06-D3(BJ) in the barrier differs by 0.03 eV between cluster and slab, or 5% of that value.", "zero_point_terms": "They are harmonic, from the vibrations of 11 atoms at and around the reacting bonds, with all the others held. Each is for r²SCAN+rVV10's own states, and needn't suit a method whose value is between others.", "warnings": "The optimiser's points go through the program's interface for dynamics, which can warn of a trajectory's energy whenever the search jumps to an unrelated structure. A real change of electronic state at a given structure shows against its single point, and is then listed as a doubt."}, "known_errors": ["This sort of step missed our check against measurements. Against 3 measured activation energies of hydrides' and HCl's sticking on Si(001) and Ge(001), with zero-point terms added and the lowest of our mechanisms for each, r²SCAN+rVV10 was off by 0.33 eV on average (98% of their mean size), and too low in each. On the same structures the error was 0.26 eV (77%) in HSE06-D3(BJ), 0.21 eV (62%) in rev-vdW-DF2, 0.19 eV (57%) in RPBE. An apparent activation energy of sticking is only a rough measure of the saddle's energy from the gas.", "In 94 random steps of this kind, a second search with two to four times the tries found a path more than 0.1 eV lower, or one with no barrier, in 6, where barriers averaged 1.0 eV. Six slower ones hadn't ended, and neither search can find a mechanism that wasn't among its routes.", "On our structures, mostly of non-metals, VASP's single points repeated 133 of r²SCAN+rVV10's barriers to 0.008 eV on average (1% of their mean size), and 159 reaction energies to 0.012 eV (1%). A finer k-mesh moved such values by under 0.01 eV on average (under 1%), and by 0.17 eV at most.", "Energies are electronic ones, extrapolated to no smearing, with no zero-point, thermal or entropy terms and no spin–orbit coupling. They hold for this slab and coverage, and the slab's size wasn't varied for this case."], "reacting_bonds": {"site_and_mechanism": "SiH₂Cl goes to a surface Ge atom and H to the other", "bonds_to_form": ["Si159–Ge12", "H161–Ge11"], "bonds_to_break": ["Si159–H161"]}, "outcome": "One saddle was found on the path.", "values": [{"quantity": "barrier", "definition": "The energy of the saddle less that of the adsorbed complex. The path itself starts 0.11 eV above the latter, and no barrier between those two was calculated.", "eV": {"r²SCAN+rVV10": 0.66, "HSE06-D3(BJ)": 0.73, "rev-vdW-DF2": 0.84, "RPBE": 0.75, "ωB97M-V on a cluster": 0.96}, "agreement": "The slab's 3 methods with dispersion span 0.18 eV, or 27% of r²SCAN+rVV10's value.", "zero_point_term_to_add_eV": {"r²SCAN+rVV10": -0.06}}, {"quantity": "saddle's energy from the gas", "definition": "The energy of the saddle less that of the reactants apart. It's negative where the saddle lies below the gas's level.", "eV": {"r²SCAN+rVV10": -0.06, "HSE06-D3(BJ)": -0.1, "rev-vdW-DF2": 0.18, "RPBE": 0.7, "ωB97M-V on a cluster": 0.12}, "agreement": "The slab's 3 methods with dispersion disagree on the sign, and span 0.28 eV. RPBE, without dispersion, has the opposite sign to r²SCAN+rVV10. ωB97M-V on a cluster has the opposite sign to r²SCAN+rVV10.", "zero_point_term_to_add_eV": {"r²SCAN+rVV10": -0.03}}, {"quantity": "reverse barrier", "definition": "The energy of the saddle less that of the path's end.", "eV": {"r²SCAN+rVV10": 1.73, "HSE06-D3(BJ)": 1.78, "rev-vdW-DF2": 1.53, "RPBE": 1.47, "ωB97M-V on a cluster": 1.96}, "agreement": "The slab's 3 methods with dispersion span 0.25 eV, or 14% of r²SCAN+rVV10's value.", "zero_point_term_to_add_eV": {"r²SCAN+rVV10": -0.06}}, {"quantity": "adsorption energy", "definition": "The energy of the adsorbed complex less that of the reactants apart. It's negative where the gas binds, before it reacts. Only places near the reacting sites were searched.", "eV": {"r²SCAN+rVV10": -0.72, "HSE06-D3(BJ)": -0.83, "rev-vdW-DF2": -0.67, "RPBE": -0.05, "ωB97M-V on a cluster": -0.84}, "agreement": "The slab's 3 methods with dispersion agree on the sign, and span 0.16 eV, or 22% of r²SCAN+rVV10's value. RPBE, without dispersion, has the same sign as r²SCAN+rVV10.", "zero_point_term_to_add_eV": {"r²SCAN+rVV10": 0.03}}, {"quantity": "reaction energy", "definition": "The energy of the path's end less that of the reactants apart. It's negative where the step releases energy. The product is the minimum in which this path ends, and may not be the lowest.", "eV": {"r²SCAN+rVV10": -1.79, "HSE06-D3(BJ)": -1.89, "rev-vdW-DF2": -1.35, "RPBE": -0.78, "ωB97M-V on a cluster": -1.84}, "agreement": "The slab's 3 methods with dispersion agree on the sign, and span 0.54 eV, or 30% of r²SCAN+rVV10's value. RPBE, without dispersion, has the same sign as r²SCAN+rVV10.", "zero_point_term_to_add_eV": {"r²SCAN+rVV10": 0.03}}], "rate_constants": {"about": "log₁₀ of rates in s⁻¹ over one saddle at one site, by harmonic transition-state theory. Each takes its method's energies, and r²SCAN+rVV10's quantum vibrations of the atoms that the zero-point terms cover, with those under 50 cm⁻¹ raised to that. The spread is that of the methods with dispersion. It isn't the whole error, since tunnelling, other paths, anharmonic motion and the other atoms' entropy are left out. None is given where a barrier is too low for the theory, or from a molecule that the method binds by under 3kT. They haven't been checked against measurements, and aren't rates of growth or etching.", "tables": [{"of": "From the gas over the saddle. It's for a free site and an ideal gas at 1 Torr, and holds while adsorbed molecules mostly desorb again. None is given where they would mostly fill the site.", "rates": [{"celsius": 300, "log10_per_second": {"r²SCAN+rVV10": 1.9, "HSE06-D3(BJ)": 2.3, "rev-vdW-DF2": -0.2, "RPBE": -4.7, "ωB97M-V on a cluster": 0.4}, "spread_in_decades": 2.5}, {"celsius": 400, "log10_per_second": {"r²SCAN+rVV10": 1.9, "HSE06-D3(BJ)": 2.2, "rev-vdW-DF2": 0.1, "RPBE": -3.8, "ωB97M-V on a cluster": 0.6}, "spread_in_decades": 2.1}, {"celsius": 500, "log10_per_second": {"r²SCAN+rVV10": 1.9, "HSE06-D3(BJ)": 2.2, "rev-vdW-DF2": 0.4, "RPBE": -3.0, "ωB97M-V on a cluster": 0.8}, "spread_in_decades": 1.8}]}, {"of": "From the adsorbed complex over the saddle. The molecule can desorb instead, so this doesn't rank gases by how readily they react.", "rates": [{"celsius": 300, "log10_per_second": {"r²SCAN+rVV10": 6.6, "HSE06-D3(BJ)": 6.0, "rev-vdW-DF2": 5.1, "RPBE": null, "ωB97M-V on a cluster": 4.0}, "spread_in_decades": 2.6}, {"celsius": 400, "log10_per_second": {"r²SCAN+rVV10": 7.4, "HSE06-D3(BJ)": 6.9, "rev-vdW-DF2": 6.1, "RPBE": null, "ωB97M-V on a cluster": 5.2}, "spread_in_decades": 2.2}, {"celsius": 500, "log10_per_second": {"r²SCAN+rVV10": 8.0, "HSE06-D3(BJ)": 7.6, "rev-vdW-DF2": 6.9, "RPBE": null, "ωB97M-V on a cluster": 6.1}, "spread_in_decades": 1.9}]}, {"of": "Backwards from the path's end over the saddle.", "rates": [{"celsius": 300, "log10_per_second": {"r²SCAN+rVV10": -1.7, "HSE06-D3(BJ)": -2.2, "rev-vdW-DF2": 0.0, "RPBE": 0.5, "ωB97M-V on a cluster": -3.7}, "spread_in_decades": 3.7}, {"celsius": 400, "log10_per_second": {"r²SCAN+rVV10": 0.5, "HSE06-D3(BJ)": 0.1, "rev-vdW-DF2": 2.0, "RPBE": 2.4, "ωB97M-V on a cluster": -1.2}, "spread_in_decades": 3.2}, {"celsius": 500, "log10_per_second": {"r²SCAN+rVV10": 2.2, "HSE06-D3(BJ)": 1.8, "rev-vdW-DF2": 3.5, "RPBE": 3.8, "ωB97M-V on a cluster": 0.7}, "spread_in_decades": 2.8}]}]}, "notes": ["A separate search over sites and conformers found no product of this equation alone that lies more than 0.05 eV below this path's."], "states": {"about": "All of these are r²SCAN+rVV10's, unless a key names another method. An atom's number is its place in the cell, and a bonded neighbour is any atom within about 1.3 times the sum of the covalent radii, which at a saddle can be a mere contact. Energies count from the surface before the step, with any arriving gas far away. An imaginary wavenumber is from DFT's curvature along a direction that the optimiser's model gave, so its size is a lower limit. Stiff vibrations are the harmonic ones above 1300 cm⁻¹, of the atoms around the reacting bonds alone. Bader's charges are left out where their basins were doubtful, and on a slab with covalent bonds between like atoms, where their signs can mislead. Löwdin's are on another scale, and are too positive by the electrons that their orbitals miss, as their mean shows. A slab's gap and edges are those of the whole thin slab at its k-points, surface states and underside included, so they aren't the material's own. Those points omit Γ, so they can overstate even the slab's gap, and serve only to compare states. Where a molecule has no bound empty level, its LUMO is a state of its box. The dipole is the whole cell's, and is positive where its positive end is on top.", "in_order": [{"state": "the surface before the step", "is": "a minimum", "bonded_neighbours_Å": {"Ge11": "Ge23 2.43, Ge27 2.44, Ge12 2.53", "Ge12": "Ge11 2.53, Ge28 2.53, Ge24 2.53"}, "loewdin_charges_e": {"Ge11": 0.26, "Ge12": 0.01, "mean of all atoms": 0.03}, "gap_eV": {"r²SCAN+rVV10": 1.1, "HSE06-D3(BJ)": 1.51}, "band_edges_from_the_vacuum_eV": {"r²SCAN+rVV10": {"highest_filled": -6.46, "lowest_empty": -5.36}, "HSE06-D3(BJ)": {"highest_filled": -6.7, "lowest_empty": -5.19}}, "dipole_e_Å": -1.9}, {"state": "the arriving gas", "is": "a molecule of SiH₃Cl", "lengths_Å": {"Si159–H161": 1.48}, "stiff_vibrations_per_cm": [2246, 2255, 2256], "bonded_neighbours_Å": {"Si159": "H162 1.48, H161 1.48, H163 1.48, Cl160 2.05", "H161": "Si159 1.48"}, "loewdin_charges_e": {"Si159": 0.8, "H161": -0.08, "mean of all atoms": 0.06}, "homo_lumo_gap_eV": {"r²SCAN+rVV10": 7.31, "HSE06-D3(BJ)": 7.88}}, {"state": "the adsorbed complex", "is": "a minimum off the path, the lowest that was found with the gas whole, which may lie at another site", "energy_eV": -0.72, "lengths_Å": {"Si159–H161": 1.47, "Cl160–Ge11": 2.55, "Si159–Ge11": 3.69}, "stiff_vibrations_per_cm": [2262, 2289, 2294], "bonded_neighbours_Å": {"Ge11": "Ge23 2.45, Ge27 2.45, Ge12 2.58, Cl160 2.55", "Si159": "H162 1.47, H163 1.47, H161 1.47, Cl160 2.12", "Cl160": "Si159 2.12, Ge11 2.55", "H161": "Si159 1.47"}, "loewdin_charges_e": {"Ge11": 0.22, "Si159": 0.77, "Cl160": -0.09, "H161": -0.04, "mean of all atoms": 0.03}, "gap_eV": {"r²SCAN+rVV10": 1.69, "HSE06-D3(BJ)": 2.09}, "dipole_e_Å": -1.37, "other_bonds_since_the_reactants": "Ge11–Cl160 formed"}, {"state": "the path's start", "is": "a minimum", "energy_eV": -0.62, "lengths_Å": {"Si159–Ge12": 3.59, "H161–Ge11": 1.86, "Si159–H161": 1.56}}, {"state": "the saddle", "is": "a saddle", "energy_eV": -0.06, "lengths_Å": {"Si159–Ge12": 2.73, "H161–Ge11": 1.64, "Si159–H161": 1.85}, "angles_deg": {"H161–Si159–Ge12": 79, "Si159–H161–Ge11": 120}, "imaginary_wavenumber_per_cm": 196, "stiff_vibrations_per_cm": [1669, 2227, 2276], "bonded_neighbours_Å": {"Ge11": "H161 1.64, Ge23 2.44, Ge27 2.44, Ge12 2.50", "Ge12": "Ge24 2.47, Ge28 2.48, Ge11 2.50, Si159 2.73", "Si159": "H162 1.47, H163 1.47, H161 1.85, Cl160 2.07, Ge12 2.73", "H161": "Ge11 1.64, Si159 1.85"}, "loewdin_charges_e": {"Ge11": 0.15, "Ge12": -0.1, "Si159": 0.79, "H161": -0.04, "mean of all atoms": 0.03}, "gap_eV": {"r²SCAN+rVV10": 1.65, "HSE06-D3(BJ)": 2.06}, "dipole_e_Å": -1.81}, {"state": "the path's end", "is": "a minimum", "energy_eV": -1.79, "lengths_Å": {"Si159–Ge12": 2.4, "H161–Ge11": 1.53, "Si159–H161": 4.05}, "stiff_vibrations_per_cm": [2107, 2246, 2268], "bonded_neighbours_Å": {"Ge11": "H161 1.53, Ge27 2.45, Ge23 2.45, Ge12 2.51", "Ge12": "Si159 2.40, Ge24 2.46, Ge28 2.46, Ge11 2.51", "Si159": "H163 1.48, H162 1.48, Cl160 2.05, Ge12 2.40", "H161": "Ge11 1.53"}, "loewdin_charges_e": {"Ge11": 0.13, "Ge12": -0.03, "Si159": 0.69, "H161": 0.02, "mean of all atoms": 0.03}, "gap_eV": {"r²SCAN+rVV10": 1.74, "HSE06-D3(BJ)": 2.14}, "dipole_e_Å": -1.83}]}, "structures": {"about": "Positions in Å of the reacting groups and the atoms that hold them, with the vacuum along +z. The slab is periodic in its plane, so two bonded atoms may be printed a cell apart. The minima and saddles are r²SCAN+rVV10's.", "the path's start": "Ge11 9.04 8.00 15.11; Ge12 11.51 8.00 15.81; Ge23 8.10 6.00 14.05; Ge24 11.89 6.15 14.13; Ge27 8.10 10.00 14.05; Ge28 11.89 9.85 14.13; Si159 8.81 8.00 18.17; Cl160 7.21 7.99 19.42; H161 8.15 8.00 16.75; H162 9.58 9.25 18.26; H163 9.59 6.76 18.26", "the saddle": "Ge11 8.92 8.00 15.15; Ge12 11.38 7.99 15.59; Ge23 8.09 5.98 14.05; Ge24 11.90 6.09 14.10; Ge27 8.09 10.02 14.05; Ge28 11.90 9.91 14.11; Si159 10.02 8.07 17.95; Cl160 8.40 7.73 19.19; H161 8.62 8.00 16.75; H162 10.32 9.51 18.04; H163 10.98 7.07 18.46", "the path's end": "Ge11 8.76 8.00 15.39; Ge12 11.27 8.00 15.44; Ge23 8.11 6.04 14.08; Ge24 11.88 6.05 14.08; Ge27 8.12 9.96 14.08; Ge28 11.90 9.95 14.09; Si159 12.11 7.81 17.69; Cl160 10.53 7.15 18.82; H161 8.16 8.00 16.80; H162 12.57 9.11 18.19; H163 13.18 6.79 17.71"}, "run_times": ["relaxations with the learned potential PET-MAD and D3(BJ) (158 atoms): 47 s on 8 vCPUs (AMD EPYC).", "r²SCAN+rVV10 relaxation in our DFT code, with the learned potential PET-MAD choosing the steps, 10 runs (158 to 163 atoms): 113 to 410 s each on 16 vCPUs (AMD EPYC, Intel Xeon).", "r²SCAN+rVV10 single point in our DFT code, with a search for lower electronic states, 13 runs (158 to 163 atoms): 208 to 612 s each on 16 vCPUs (AMD EPYC, Intel Xeon).", "search for the step's paths with the learned potential PET-MAD and D3(BJ) (163 atoms): 3,176 s on 16 vCPUs (Intel Xeon).", "r²SCAN+rVV10 relaxation of a molecule in our DFT code, with the learned potential PET-MAD choosing the steps (5 atoms): 15 s on 8 vCPUs (AMD EPYC).", "r²SCAN+rVV10 single point of a molecule in our DFT code, with a search for lower electronic states (5 atoms): 17 s on 8 vCPUs (AMD EPYC).", "r²SCAN+rVV10 search for saddles and their ends in our DFT code, with the learned potential PET-MAD choosing the steps (163 atoms): 4,879 s on 16 vCPUs (Intel Xeon).", "search for the lowest product with the learned potential PET-MAD and D3(BJ) (163 atoms): 241 s on 16 vCPUs (Intel Xeon).", "rev-vdW-DF2 single point of a molecule in our DFT code, with a search for lower electronic states (5 atoms): 19 s on 8 vCPUs (AMD EPYC).", "RPBE single point of a molecule in our DFT code, with a search for lower electronic states (5 atoms): 10 s on 8 vCPUs (AMD EPYC).", "HSE06-D3(BJ) single point of a molecule in our DFT code, with a search for lower electronic states (5 atoms): 18 s on 8 vCPUs (AMD EPYC).", "rev-vdW-DF2 single point in our DFT code, with a search for lower electronic states (158 atoms): 143 s on 16 vCPUs (AMD EPYC).", "RPBE single point in our DFT code, with a search for lower electronic states (158 atoms): 155 s on 16 vCPUs (AMD EPYC).", "HSE06-D3(BJ) single point in our DFT code, with a search for lower electronic states (158 atoms): 40 s on one H200.", "rev-vdW-DF2 single points on 3 structures in our DFT code, with a search for lower electronic states (163 atoms): 551 s on 16 vCPUs (AMD EPYC).", "RPBE single points on 3 structures in our DFT code, with a search for lower electronic states (163 atoms): 506 s on 16 vCPUs (AMD EPYC).", "HSE06-D3(BJ) single points on 3 structures in our DFT code, with a search for lower electronic states (163 atoms): 133 s on one H100.", "r²SCAN+rVV10 force constants by finite differences in our DFT code, 4 runs (158 to 163 atoms): 837 to 5,777 s each on 16 vCPUs (AMD EPYC, Intel Xeon).", "r²SCAN+rVV10 force constants by finite differences in our DFT code (5 atoms): 81 s on 8 vCPUs (AMD EPYC).", "single points of a molecule or a capped cluster in HSE06-D3(BJ), ωB97M-V, r²SCAN+rVV10, in a triple-zeta basis, in our DFT code, 2 runs (5 to 21 atoms): 8 to 35 s each on 8 vCPUs (AMD EPYC).", "single points of a molecule or a capped cluster in HSE06-D3(BJ), ωB97M-V, r²SCAN+rVV10, in a triple-zeta basis, in our DFT code, 3 runs (26 atoms): 44 to 47 s each on 16 vCPUs (Intel Xeon, Intel Xeon 6975P-C)."]}